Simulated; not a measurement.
{"formula": "Sr2MnPt4Si3", "space_group": "P-4m2", "property": "plasma frequency and Fermi velocity", "method": {"name": "r²SCAN", "program": "The DFT code and BoltzTraP2 26.3.1", "known_error": "In our tests on 28 metals, its plasma frequencies missed the measured ones by 13% in the median and were mostly too high, most of all in the magnets Fe and FeSn, at 1.7 and 2.6 times the measured."}, "notes": ["BoltzTraP2 interpolated the bands from 387 irreducible k-points. The sums over the Fermi surface are at 300 K, without spin–orbit coupling. The plasma frequency is Drude's, unscreened. All electrons are taken to have one mean free path λ, which isn't calculated. Correlations that make electrons heavier are left out.", "These are the figures of the magnetic order that is given, and can change much with that order.", "The remaining notes are on the crystal's structure and ground state.", "r²SCAN can give a metal moments that are too large, or that the real one lacks, and can choose the wrong order."], "structure": {"cell": {"a": 4.327, "c": 9.981}, "sites": [["Sr", "2g", 0, 0.5, 0.2504], ["Mn", "1a", 0, 0, 0], ["Pt", "1c", 0.5, 0.5, 0.5], ["Pt", "1d", 0, 0, 0.5], ["Pt", "2g", 0, 0.5, 0.8666], ["Si", "1b", 0.5, 0.5, 0], ["Si", "2g", 0, 0.5, 0.6232]], "relaxed_in": "r²SCAN", "starting_structure": "a calculated one from the Alexandria database"}, "values": {"plasma_frequency_eV": 3.23, "rms_fermi_velocity_1e5_m_per_s": 4.52, "resistivity_times_mean_free_path_1e-16_ohm_m2": 23.2, "lowest_plasma_frequency_eV": 1.21, "highest_plasma_frequency_eV": 3.87, "resistivity_times_mean_free_path_along_best_axis_1e-16_ohm_m2": 16.6, "resistivity_times_mean_free_path_along_worst_axis_1e-16_ohm_m2": 110}, "ground_state": {"method": "r²SCAN", "program": "dft", "energy_above_hull_meV_per_atom": 46, "magnetic_order": "antiferromagnetic"}, "notes_on_the_results": {"notes": ["The plasma frequency is 3.87 eV in the ab plane and 1.21 along c, with a root mean square of 3.23. On their own k-mesh, these sums have 0.37 states per eV and atom at the Fermi level.", "The resistivity times λ is 16.6 × 10⁻¹⁶ Ω m² in the ab plane and 110 along c, with a harmonic mean of 23.2."]}, "run_times": {"this_property": ["r²SCAN single point with band energies, 7 runs (20 atoms, 243 k-points, spin-polarised): from 50 s (bands at 30 k-points) to 9.7 min (bands at 320 k-points) on 16 vCPUs (Intel Xeon), summing to 30 min.", "BoltzTraP2, band interpolation and Boltzmann transport, 4 runs (20 atoms, 16 bands): from 4 s (30 irreducible k-points) to 6 s (387 irreducible k-points) on 4 vCPUs (AMD EPYC), summing to 20 s.", "Together these used 7.9 vCPU-hours."]}}